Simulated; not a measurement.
{"title": "First ligand exchange, on hydroxylated monoclinic HfO₂(-111), with 2.3 terminal OH and 2.3 bridging OH per nm²: AlMe₃ monomer binds at O–H and loses Me as CH₄", "sort": "first ligand exchange", "process": "Steps of this sort occur in a precursor's half-cycle of atomic layer deposition. These molecules and this surface are one of many combinations that were calculated for comparison, and need not be a working process.", "equation": "O–H* + AlMe₃ → O–AlMe₂* + CH₄", "notation": "A star marks what is bound to the surface. Me is methyl. AlMe₃ arrives as a monomer. Such compounds can form dimers or chains, and the energies leave out what it takes to part those.", "surface": "hydroxylated monoclinic HfO₂(-111), with 2.3 terminal OH and 2.3 bridging OH per nm²", "molecules": ["AlMe₃, trimethylaluminium (TMA)", "CH₄, methane"], "series": [{"series": "on several surfaces: AlMe₃ monomer binds at X–H and loses Me as CH₄", "what_changes": "the surface", "here": "hydroxylated monoclinic HfO₂(-111), with 2.3 terminal OH and 2.3 bridging OH per nm²"}, {"series": "on hydroxylated monoclinic HfO₂(-111), with 2.3 terminal OH and 2.3 bridging OH per nm²: MMe₃ binds at O–H and loses Me as CH₄", "what_changes": "the central atom M", "here": "Al (monomer)"}, {"series": "on hydroxylated monoclinic HfO₂(-111), with 2.3 terminal OH and 2.3 bridging OH per nm²: AlL₃ binds at O–H and loses L as HL", "what_changes": "the ligand L", "here": "Me (monomer)"}, {"series": "on hydroxylated monoclinic HfO₂(-111), with 2.3 terminal OH and 2.3 bridging OH per nm²: a precursor of Al binds at O–H and loses Me as CH₄", "what_changes": "the rest of the precursor", "here": "AlMe₃ monomer"}, {"series": "on hydroxylated monoclinic HfO₂(-111), with 2.3 terminal OH and 2.3 bridging OH per nm²: AlMe₃ monomer loses one Me after another, the first as it arrives from the gas", "what_changes": "the number of ligands already lost", "here": 0}], "method": {"slab": "The slab was cut from the bulk crystal, with 3 trilayers, of which the lowest is held. Water was split on it, at places that were sought with the learned potential PET-MAD and ranked in r²SCAN+rVV10. Its back has the same ending, which is held too. The cell has r²SCAN+rVV10's own lattice constants. A terminal OH can lean over to bridge two Hf at almost no change of energy, so an adsorbate can move it. On the like face of ZrO₂ every OH is bridging. For this record DFT relaxed all but the 45 held atoms of the slab's 126 (Hf₃₆H₁₂O₇₈), in a periodic cell of 11.87 by 12.09 Å at 114° (1.31 nm²) that is 27.5 Å high.", "dft": "Plane-wave PAW DFT in our DFT code, with a cutoff of 540 eV (around which the plane waves fade out), the Γ point alone, Gaussian smearing of 0.01 eV and a dipole correction. Each gas is one molecule in a box, at the same cutoff. Structures were converged on r²SCAN+rVV10's own forces, to 0.03 eV/Å unless a doubt says otherwise, by our optimiser, in which a learned potential only chooses the next point. Each energy is then a single point with a search for lower electronic states, magnetic ones included. The values in HSE06-D3(BJ), rev-vdW-DF2, RPBE and ωB97M-V are such single points on r²SCAN+rVV10's structures, and not those methods' own minima or saddles. RPBE has no dispersion term, so can put a state that dispersion binds, as it does a large adsorbed molecule, far too high.", "search": "Paths were searched with the potential PET-MAD (PET-MAD-S 1.6, learned from r²SCAN without spin), with D3(BJ) added. From 26 choices of reacting atoms it relaxed 224 poses with the bonds half made, tried to climb from 32 of them to saddles, and drove the bonds from 20 other starts, and found 35 paths, repeats included. The choices were of these sorts: at an OH bonded to one Hf, with that group's own hydrogen; at an OH bonded to two Hf, with that group's own hydrogen; at an OH bonded to two Hf, with the proton of a neighbour, an OH bonded to one Hf; at an OH bonded to one Hf, with the proton of a neighbour, an OH bonded to two Hf; at an O atom bonded to three Hf, with the proton of a neighbour, an OH bonded to two Hf; at an O atom bonded to three Hf, with the proton of a neighbour, an OH bonded to one Hf; at an OH bonded to one Hf, with that group's own hydrogen, from a start that also touches an O atom bonded to three Hf; at an OH bonded to two Hf, with that group's own hydrogen, from a start that also touches an OH bonded to one Hf; and 2 more. A second learned potential made 191 further searches for saddles and relaxed 200 poses of the adsorbed gas. The path that is given began as the second potential's proposal. 8 of the lowest paths were then tried in DFT. The record gives one that runs downhill from the gas if there is one, and otherwise the lowest, preferring those without side reactions. Each saddle has a negative curvature in DFT, and was followed down on both sides. A lower path, or another reaction altogether, may exist. Any barrier between the gas and the path's start wasn't searched for in DFT.", "zero_point_terms": "They are harmonic, from the vibrations of 19 atoms at and around the reacting bonds, with all the others held. Each is for r²SCAN+rVV10's own states, and needn't suit a method whose value is between others.", "warnings": "The optimiser's points go through the program's interface for dynamics, which can warn of a trajectory's energy whenever the search jumps to an unrelated structure. A real change of electronic state at a given structure shows against its single point, and is then listed as a doubt."}, "known_errors": ["This sort of step missed our check against measurements. Against 4 measured apparent activation energies, of silanes with silica's OH and of water with Al–CH₃, with zero-point terms added, r²SCAN+rVV10 was off by 0.27 eV on average (31% of their mean size), and too low in 2. On the same structures the error was 0.26 eV (30%) in HSE06-D3(BJ), 0.28 eV (33%) in rev-vdW-DF2, 0.48 eV (56%) in RPBE. Of 5 differences over 0.3 eV between those cases, r²SCAN+rVV10 had the right sign in 3, and was off by 0.45 eV (55%) on average. One reference was measured in supercritical CO₂, and one is our slope through two measured rates. No barrier of a metal precursor, or on a nitride, was checked. As a rough test of energies, one molecule's ligand exchanges in r²SCAN+rVV10 released this share of a whole cycle's measured heat, which includes the film's condensation: 72% for Al₂O₃.", "In 97 random steps of this kind, searched with one potential, a second search with twice the tries found a path more than 0.1 eV lower, or one with no barrier, in 16, where barriers averaged 0.9 eV. Three slower ones hadn't ended, and neither search can find a mechanism that wasn't among its routes.", "On our structures, mostly of non-metals, VASP's single points repeated 133 of r²SCAN+rVV10's barriers to 0.008 eV on average (1% of their mean size), and 159 reaction energies to 0.012 eV (1%). A finer k-mesh moved such values by under 0.01 eV on average (under 1%), and by 0.17 eV at most.", "Energies are electronic ones, extrapolated to no smearing, with no zero-point, thermal or entropy terms and no spin–orbit coupling. They hold for this slab and coverage, and the slab's size wasn't varied for this case."], "reacting_bonds": {"site_and_mechanism": "at an O atom bonded to three Hf, with the proton of a neighbour, an OH bonded to one Hf", "bonds_to_form": ["H124–C132", "Al127–O109"], "bonds_to_break": ["O121–H124", "Al127–C132"]}, "outcome": "One saddle was found on the path.", "values": [{"quantity": "barrier", "definition": "The energy of the saddle less that of the path's start.", "eV": {"r²SCAN+rVV10": 0.58, "HSE06-D3(BJ)": 0.61, "rev-vdW-DF2": 0.54, "RPBE": 0.52, "ωB97M-V": 0.73}, "agreement": "The slab's 4 methods with dispersion span 0.19 eV, or 33% of r²SCAN+rVV10's value.", "zero_point_term_to_add_eV": {"r²SCAN+rVV10": -0.13}}, {"quantity": "saddle's energy from the gas", "definition": "The energy of the saddle less that of the reactants apart. It's negative where the saddle lies below the gas's level.", "eV": {"r²SCAN+rVV10": -1.59, "HSE06-D3(BJ)": -1.62, "rev-vdW-DF2": -1.12, "RPBE": 0.29, "ωB97M-V": -1.43}, "agreement": "The slab's 4 methods with dispersion agree on the sign, and span 0.50 eV, or 31% of r²SCAN+rVV10's value. RPBE, without dispersion, has the opposite sign to r²SCAN+rVV10.", "zero_point_term_to_add_eV": {"r²SCAN+rVV10": 0.02}}, {"quantity": "reverse barrier", "definition": "The energy of the saddle less that of the path's end.", "eV": {"r²SCAN+rVV10": 1.73, "HSE06-D3(BJ)": 1.73, "rev-vdW-DF2": 1.78, "RPBE": 2.1, "ωB97M-V": 1.81}, "agreement": "The slab's 4 methods with dispersion span 0.08 eV, or 5% of r²SCAN+rVV10's value.", "zero_point_term_to_add_eV": {"r²SCAN+rVV10": -0.08}}, {"quantity": "adsorption energy", "definition": "The energy of the path's start less that of the reactants apart. It's negative where the gas binds, before it reacts. Only places near the reacting sites were searched.", "eV": {"r²SCAN+rVV10": -2.17, "HSE06-D3(BJ)": -2.23, "rev-vdW-DF2": -1.66, "RPBE": -0.23, "ωB97M-V": -2.16}, "agreement": "The slab's 4 methods with dispersion agree on the sign, and span 0.57 eV, or 26% of r²SCAN+rVV10's value. RPBE, without dispersion, has the same sign as r²SCAN+rVV10.", "zero_point_term_to_add_eV": {"r²SCAN+rVV10": 0.15}}, {"quantity": "reaction energy", "definition": "The energy of the products apart less that of the reactants apart. It's negative where the step releases energy. The surface after was relaxed from this path's end, and may not be in its lowest form.", "eV": {"r²SCAN+rVV10": -3.2, "HSE06-D3(BJ)": -3.22, "rev-vdW-DF2": -2.81, "RPBE": -1.9, "ωB97M-V": -3.11}, "agreement": "The slab's 4 methods with dispersion agree on the sign, and span 0.41 eV, or 13% of r²SCAN+rVV10's value. RPBE, without dispersion, has the same sign as r²SCAN+rVV10.", "zero_point_term_to_add_eV": {"r²SCAN+rVV10": 0.07}}, {"quantity": "reaction energy to the lowest product found", "definition": "The same equation's energy, to the lowest product of a separate search over sites and conformers, which a learned potential proposed and DFT relaxed. No path to that product was calculated. This case's series take this value. Its route or site, before it relaxed: at an OH bonded to two Hf, with the proton of a neighbour, an OH bonded to one Hf. In it O115 is bonded to Al127, Hf92 and Hf108; H118 is bonded to O121; O121 is bonded to H118, Al127 and Hf97; Al127 is bonded to O115, O121, C136 and C128.", "eV": {"r²SCAN+rVV10": -3.37, "HSE06-D3(BJ)": -3.39, "rev-vdW-DF2": -3.06, "RPBE": -2.39, "ωB97M-V": -3.35}, "agreement": "The slab's 4 methods with dispersion agree on the sign, and span 0.33 eV, or 10% of r²SCAN+rVV10's value. RPBE, without dispersion, has the same sign as r²SCAN+rVV10."}, {"quantity": "reaction energy before anything leaves", "definition": "The energy of the path's end less that of the reactants apart.", "eV": {"r²SCAN+rVV10": -3.32, "HSE06-D3(BJ)": -3.35, "rev-vdW-DF2": -2.9, "RPBE": -1.81, "ωB97M-V": -3.24}, "agreement": "The slab's 4 methods with dispersion agree on the sign, and span 0.45 eV, or 14% of r²SCAN+rVV10's value. RPBE, without dispersion, has the same sign as r²SCAN+rVV10.", "zero_point_term_to_add_eV": {"r²SCAN+rVV10": 0.1}}, {"quantity": "desorption energy of what leaves", "definition": "The energy of the products apart less that of the path's end. It includes the surface's relaxation afterwards, and no barrier to it was searched for.", "eV": {"r²SCAN+rVV10": 0.12, "HSE06-D3(BJ)": 0.13, "rev-vdW-DF2": 0.09, "RPBE": -0.09, "ωB97M-V": 0.13}, "agreement": "The slab's 4 methods with dispersion agree on the sign, and span 0.04 eV, or 33% of r²SCAN+rVV10's value. RPBE, without dispersion, has the opposite sign to r²SCAN+rVV10.", "zero_point_term_to_add_eV": {"r²SCAN+rVV10": -0.03}}], "rate_constants": {"about": "log₁₀ of rates in s⁻¹ over one saddle at one site, by harmonic transition-state theory. Each takes its method's energies, and r²SCAN+rVV10's quantum vibrations of the atoms that the zero-point terms cover, with those under 50 cm⁻¹ raised to that. The spread is that of the methods with dispersion. It isn't the whole error, since tunnelling, other paths, anharmonic motion and the other atoms' entropy are left out. None is given where a barrier is too low for the theory, or from a molecule that the method binds by under 3kT. They haven't been checked against measurements, and aren't rates of growth or etching.", "tables": [{"of": "From the path's start over the saddle. The molecule can desorb instead, so this doesn't rank gases by how readily they react.", "rates": [{"celsius": 100, "log10_per_second": {"r²SCAN+rVV10": 6.9, "HSE06-D3(BJ)": 6.5, "rev-vdW-DF2": 7.5, "RPBE": null, "ωB97M-V": 4.9}, "spread_in_decades": 2.6}, {"celsius": 200, "log10_per_second": {"r²SCAN+rVV10": 8.3, "HSE06-D3(BJ)": 8.0, "rev-vdW-DF2": 8.8, "RPBE": null, "ωB97M-V": 6.7}, "spread_in_decades": 2.1}, {"celsius": 300, "log10_per_second": {"r²SCAN+rVV10": 9.2, "HSE06-D3(BJ)": 8.9, "rev-vdW-DF2": 9.6, "RPBE": null, "ωB97M-V": 7.9}, "spread_in_decades": 1.7}, {"celsius": 400, "log10_per_second": {"r²SCAN+rVV10": 9.8, "HSE06-D3(BJ)": 9.6, "rev-vdW-DF2": 10.1, "RPBE": null, "ωB97M-V": 8.7}, "spread_in_decades": 1.4}]}, {"of": "Backwards from the path's end over the saddle. The molecule can desorb instead, so this doesn't rank gases by how readily they react.", "rates": [{"celsius": 100, "log10_per_second": {"r²SCAN+rVV10": null, "HSE06-D3(BJ)": -12.1, "rev-vdW-DF2": null, "RPBE": null, "ωB97M-V": -13.1}}]}]}, "states": {"about": "All of these are r²SCAN+rVV10's, unless a key names another method. An atom's number is its place in the cell, and a bonded neighbour is any atom within about 1.3 times the sum of the covalent radii, which at a saddle can be a mere contact. Energies count from the surface before the step, with any arriving gas far away. An imaginary wavenumber is from DFT's curvature along a direction that the optimiser's model gave, so its size is a lower limit. Stiff vibrations are the harmonic ones above 1300 cm⁻¹, of the atoms around the reacting bonds alone. A slab's gap and edges are those of the whole thin slab at its k-points, surface states and underside included, so they aren't the material's own. Where a molecule has no bound empty level, its LUMO is a state of its box. The dipole is the whole cell's, and is positive where its positive end is on top.", "in_order": [{"state": "the surface before the step", "is": "a minimum", "lengths_Å": {"O121–H124": 0.96}, "stiff_vibrations_per_cm": [3841], "bonded_neighbours_Å": {"O109": "Hf107 2.16, Hf100 2.16, Hf97 2.19", "O121": "H124 0.96, Hf97 2.03", "H124": "O121 0.96"}, "bader_charges_e": {"O109": -1.38, "O121": -1.25, "H124": 0.57}, "gap_eV": {"r²SCAN+rVV10": 4.86, "HSE06-D3(BJ)": 5.98}, "band_edges_from_the_vacuum_eV": {"r²SCAN+rVV10": {"highest_filled": -7.01, "lowest_empty": -2.15}, "HSE06-D3(BJ)": {"highest_filled": -7.74, "lowest_empty": -1.76}}, "dipole_e_Å": 0.01}, {"state": "the arriving gas", "is": "a molecule of AlC₃H₉", "lengths_Å": {"Al127–C132": 1.95}, "bonded_neighbours_Å": {"Al127": "C128 1.95, C132 1.95, C136 1.95", "C132": "H133 1.09, H134 1.09, H135 1.10, Al127 1.95"}, "bader_charges_e": {"Al127": 2.35, "C132": -0.75}, "homo_lumo_gap_eV": {"r²SCAN+rVV10": 5.74, "HSE06-D3(BJ)": 6.39}}, {"state": "the path's start", "is": "a minimum", "energy_eV": -2.17, "lengths_Å": {"H124–C132": 2.68, "Al127–O109": 1.94, "O121–H124": 0.96, "Al127–C132": 2.0}, "bonded_neighbours_Å": {"O109": "Al127 1.94, Hf100 2.20, Hf97 2.21, Hf107 2.21", "O121": "H124 0.96, Al127 1.89, Hf97 2.13", "H124": "O121 0.96", "Al127": "O121 1.89, O109 1.94, C132 2.00, C136 2.08, C128 2.19", "C132": "H135 1.10, H134 1.10, H133 1.10, Al127 2.00"}, "bader_charges_e": {"O109": -1.49, "O121": -1.39, "H124": 0.6, "Al127": 2.48, "C132": -0.64, "sum over the atoms from the gas": 0.25}, "gap_eV": {"r²SCAN+rVV10": 3.54, "HSE06-D3(BJ)": 4.49}, "dipole_e_Å": -0.1, "other_bonds_since_the_reactants": "Hf100–C136, Hf100–H138, Hf107–C128, Hf107–H129 and O121–Al127 formed"}, {"state": "the saddle", "is": "a saddle", "energy_eV": -1.59, "lengths_Å": {"H124–C132": 1.54, "Al127–O109": 1.9, "O121–H124": 1.12, "Al127–C132": 2.21}, "angles_deg": {"O121–H124–C132": 155, "Al127–C132–H124": 55, "C132–Al127–O109": 162}, "imaginary_wavenumber_per_cm": 884, "bonded_neighbours_Å": {"O109": "Al127 1.90, Hf100 2.17, Hf107 2.20, Hf97 2.26", "O121": "H124 1.12, Al127 1.88, Hf97 2.05", "H124": "O121 1.12, Al127 1.84", "Al127": "H124 1.84, O121 1.88, O109 1.90, C136 2.01, C128 2.09, C132 2.21", "C132": "H134 1.09, H133 1.10, H135 1.10, Al127 2.21"}, "bader_charges_e": {"O109": -1.51, "O121": -1.44, "H124": 0.53, "Al127": 2.48, "C132": -0.59}, "gap_eV": {"r²SCAN+rVV10": 3.83, "HSE06-D3(BJ)": 4.77}, "dipole_e_Å": -0.02, "other_bonds_since_the_reactants": "Hf100–C136, Hf107–C128, Hf107–H129 and O121–Al127 formed"}, {"state": "the path's end", "is": "a minimum", "energy_eV": -3.32, "lengths_Å": {"H124–C132": 1.09, "Al127–O109": 1.82, "O121–H124": 2.53, "Al127–C132": 3.54}, "bonded_neighbours_Å": {"O109": "Al127 1.82, Hf100 2.15, Hf107 2.22, Hf97 2.37", "O121": "Al127 1.76, Hf97 1.96", "H124": "C132 1.09", "Al127": "O121 1.76, O109 1.82, C136 1.97, C128 2.04", "C132": "H134 1.09, H133 1.09, H135 1.09, H124 1.09"}, "bader_charges_e": {"O109": -1.52, "O121": -1.47, "H124": 0.02, "Al127": 2.48, "C132": -0.01}, "gap_eV": {"r²SCAN+rVV10": 4.62, "HSE06-D3(BJ)": 5.62}, "dipole_e_Å": 0.06, "other_bonds_since_the_reactants": "Hf107–C128 and O121–Al127 formed"}, {"state": "the surface after the step", "is": "a minimum", "lengths_Å": {"Al127–O109": 1.82}, "bonded_neighbours_Å": {"O109": "Al127 1.82, Hf100 2.14, Hf107 2.23, Hf97 2.37", "O121": "Al127 1.76, Hf97 1.96", "Al127": "O121 1.76, O109 1.82, C136 1.96, C128 2.04"}, "bader_charges_e": {"O109": -1.53, "O121": -1.47, "Al127": 2.47}, "gap_eV": {"r²SCAN+rVV10": 4.58, "HSE06-D3(BJ)": 5.58}, "band_edges_from_the_vacuum_eV": {"r²SCAN+rVV10": {"highest_filled": -6.68, "lowest_empty": -2.1}, "HSE06-D3(BJ)": {"highest_filled": -7.29, "lowest_empty": -1.71}}, "dipole_e_Å": 0.05, "other_bonds_since_the_reactants": "Hf107–C128 and O121–Al127 formed"}, {"state": "the leaving gas", "is": "a molecule of CH₄", "lengths_Å": {"H124–C132": 1.09}, "bonded_neighbours_Å": {"H124": "C132 1.09", "C132": "H134 1.09, H133 1.09, H124 1.09, H135 1.09"}, "bader_charges_e": {"H124": -0.01, "C132": 0.02}, "homo_lumo_gap_eV": {"r²SCAN+rVV10": 9.74, "HSE06-D3(BJ)": 10.18}}]}, "structures": {"about": "Positions in Å of the reacting groups and the atoms that hold them, with the vacuum along +z. The slab is periodic in its plane, so two bonded atoms may be printed a cell apart. The minima and saddles are r²SCAN+rVV10's.", "the path's start": "Hf97 -3.63 9.33 14.69; Hf100 -1.11 6.84 14.94; Hf107 -0.61 10.89 15.20; O109 -1.59 8.93 15.42; O121 -3.61 8.91 16.78; H124 -4.27 9.14 17.44; Al127 -1.82 8.85 17.35; C128 -0.97 10.86 17.59; H129 -0.29 11.69 17.31; H130 -0.38 10.39 18.39; H131 -1.82 11.36 18.05; C132 -2.34 8.85 19.28; H133 -2.96 7.98 19.52; H134 -2.92 9.74 19.58; H135 -1.49 8.80 19.97; C136 -0.83 7.03 17.48; H137 -1.47 6.45 18.14; H138 -0.20 6.27 16.97; H139 -0.06 7.49 18.12", "the saddle": "Hf97 -3.65 9.31 14.73; Hf100 -1.10 6.83 14.87; Hf107 -0.60 10.89 15.16; O109 -1.52 8.90 15.37; O121 -3.67 8.84 16.72; H124 -3.60 8.93 17.83; Al127 -1.86 8.87 17.24; C128 -1.11 10.78 17.64; H129 -0.39 11.56 17.34; H130 -0.57 10.36 18.51; H131 -1.96 11.34 18.03; C132 -2.89 8.93 19.19; H133 -3.47 8.08 19.56; H134 -3.35 9.84 19.59; H135 -1.92 8.85 19.70; C136 -0.91 7.15 17.65; H137 -1.59 6.48 18.18; H138 -0.24 6.49 17.06; H139 -0.19 7.51 18.40", "the path's end": "Hf97 -3.68 9.30 14.80; Hf100 -1.08 6.81 14.80; Hf107 -0.59 10.89 15.15; O109 -1.43 8.85 15.38; O121 -3.63 8.91 16.72; H124 -3.99 9.35 19.18; Al127 -1.92 8.92 17.14; C128 -1.36 10.79 17.70; H129 -0.49 11.43 17.52; H130 -1.13 10.44 18.72; H131 -2.22 11.46 17.80; C132 -3.63 9.35 20.21; H133 -4.34 8.81 20.84; H134 -3.54 10.38 20.56; H135 -2.66 8.86 20.26; C136 -1.17 7.34 18.03; H137 -1.94 6.62 18.33; H138 -0.41 6.77 17.47; H139 -0.63 7.63 18.94"}, "run_times": ["search for the step's paths with the learned potential PET-MAD and D3(BJ) (139 atoms): 5,823 s on 16 vCPUs (AMD EPYC).", "first guesses at the step's saddles with the learned potential PET-MAD and D3(BJ) (139 atoms): 626 s on 16 vCPUs (AMD EPYC).", "searches for saddles and their ends with a learned potential, and not DFT, 3 runs (139 atoms): 22 to 94 s each on one shared H100.", "turning groups about their bonds, with no energies: 2 s on 4 vCPUs (AMD EPYC).", "relaxations with a learned potential, and not DFT, 2 runs (134 to 139 atoms): 53 to 60 s each on one shared H100.", "checks of the proposed structures with the learned potential PET-MAD and D3(BJ), 2 runs (139 atoms): 66 to 769 s each on 8 vCPUs (AMD EPYC).", "r²SCAN+rVV10 relaxation in our DFT code, with the learned potential PET-MAD choosing the steps, 11 runs (126 to 139 atoms): 44 to 363 s each on 16 vCPUs (AMD EPYC, AMD EPYC 9755, Intel Xeon).", "r²SCAN+rVV10 single point in our DFT code, with a search for lower electronic states, 14 runs (126 to 139 atoms): 99 to 302 s each on 16 vCPUs (AMD EPYC, Intel Xeon).", "r²SCAN+rVV10 relaxation of a molecule in our DFT code, with the learned potential PET-MAD choosing the steps, 3 runs (5 to 13 atoms): 16 to 27 s each on 8 vCPUs (AMD EPYC).", "r²SCAN+rVV10 single point of a molecule in our DFT code, with a search for lower electronic states, 3 runs (5 to 13 atoms): 24 to 37 s each on 8 vCPUs (AMD EPYC).", "r²SCAN+rVV10 search for saddles and their ends in our DFT code, with the learned potential PET-MAD choosing the steps (139 atoms): 4,926 s on 16 vCPUs (Intel Xeon).", "search for the lowest product with the learned potential PET-MAD and D3(BJ) (139 atoms): 908 s on 16 vCPUs (AMD EPYC).", "rev-vdW-DF2 single point in our DFT code, with a search for lower electronic states, 2 runs (126 to 134 atoms): 54 to 116 s each on 16 vCPUs (AMD EPYC, Intel Xeon).", "RPBE single point in our DFT code, with a search for lower electronic states, 2 runs (126 to 134 atoms): 44 to 48 s each on 16 vCPUs (AMD EPYC).", "HSE06-D3(BJ) single point in our DFT code, with a search for lower electronic states (134 atoms): 875 s on 16 vCPUs (Intel Xeon 6975P-C).", "ωB97M-V single point in our DFT code, with a search for lower electronic states (134 atoms): 2,481 s on 16 vCPUs (AMD EPYC).", "rev-vdW-DF2 single point of a molecule in our DFT code, with a search for lower electronic states, 2 runs (5 to 13 atoms): 14 to 18 s each on 8 vCPUs (AMD EPYC).", "RPBE single point of a molecule in our DFT code, with a search for lower electronic states, 2 runs (5 to 13 atoms): 7 to 9 s each on 8 vCPUs (AMD EPYC).", "HSE06-D3(BJ) single point of a molecule in our DFT code, with a search for lower electronic states, 2 runs (5 to 13 atoms): 23 to 24 s each on 8 vCPUs (AMD EPYC).", "ωB97M-V single point of a molecule in our DFT code, with a search for lower electronic states, 2 runs (5 to 13 atoms): 38 to 65 s each on 8 vCPUs (AMD EPYC).", "HSE06-D3(BJ) single point in our DFT code, with a search for lower electronic states (126 atoms): 24 s on one H200.", "ωB97M-V single point in our DFT code, with a search for lower electronic states (126 atoms): 51 s on one H200.", "rev-vdW-DF2 single points on 4 structures in our DFT code, with a search for lower electronic states (139 atoms): 290 s on 16 vCPUs (AMD EPYC).", "RPBE single points on 4 structures in our DFT code, with a search for lower electronic states (139 atoms): 177 s on 16 vCPUs (AMD EPYC).", "HSE06-D3(BJ) single points on 4 structures in our DFT code, with a search for lower electronic states (139 atoms): 87 s on one H100.", "ωB97M-V single points on 4 structures in our DFT code, with a search for lower electronic states (139 atoms): 16,975 s on 16 vCPUs (Intel Xeon).", "r²SCAN+rVV10 force constants by finite differences in our DFT code, 5 runs (126 to 139 atoms): 342 to 2,650 s each on 16 vCPUs (AMD EPYC, Intel Xeon).", "r²SCAN+rVV10 force constants by finite differences in our DFT code, 2 runs (5 to 13 atoms): 111 to 294 s each on 8 vCPUs (AMD EPYC, Intel Xeon)."]}